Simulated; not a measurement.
{"formula": "BaInBi", "space_group": "P3m1", "property": "spin–orbit splittings at the band edges", "method": {"name": "r²SCAN with spin–orbit coupling", "program": "dft", "known_error": "In our tests on 11 semiconductors with no atom heavier than tellurium, r²SCAN's split-off energies were typically 5% under the measured ones (in Carrier and Wei, arXiv:cond-mat/0403409), while its gaps are usually too narrow, and its spin splittings have had only one test against measurement (Sakano et al., arXiv:1205.3005)."}, "notes": ["The bands, and so the gap, were made self-consistent with spin–orbit coupling, with no atom moved.", "Coordinates of k are in the reciprocal axes of the conventional cell.", "The remaining notes are on the crystal's structure and ground state.", "The ground state's two gaps alone don't show whether spin–orbit coupling has inverted the bands.", "Without spin–orbit coupling, the gap in r²SCAN+rVV10 of a compound of Pb, Bi or Po can be far wider than the real one, as it is in PbTe and Bi₂Te₃.", "With spin–orbit coupling a gap in r²SCAN+rVV10 is usually too narrow, unless the bands are inverted, so it needn't be nearer the real one than the gap without."], "caution": "Some of these results are doubtful; see the notes after them.", "structure": {"cell": {"a": 4.881, "c": 5.402}, "sites": [["Ba", "1a", 0, 0, 0], ["In", "1b", "1/3", "2/3", 0.3742], ["Bi", "1c", "2/3", "1/3", 0.5986]], "relaxed_in": "r²SCAN+rVV10", "starting_structure": "a calculated one from the Alexandria database"}, "values": {"r²SCAN_gap_without_the_coupling_eV": 0.55, "r²SCAN_gap_with_the_coupling_eV": 0.26, "valence_top_at": "near k = (0.11, 0.03, 0.35)", "conduction_bottom_at": "near k = (0.07, 0.07, 0.5)", "valence_spin_splitting_meV": 380, "conduction_spin_splitting_meV": 160}, "ground_state": {"method": "r²SCAN+rVV10", "program": "dft", "energy_above_hull_meV_per_atom": 48, "magnetic_order": "none"}, "notes_on_the_results": {"notes": ["In so narrow a gap the coupling may have inverted the bands, which this calculation doesn't check.", "Without the coupling, neither edge is a threefold level that lies clear of the other bands, so no split-off energy is given.", "Spins at the valence edge: the band's two branches lie 383 meV apart. The edge is a valley away from the k-points at which time reversal makes them meet, so it has no linear coefficient.", "Spins at the conduction edge: the band's two branches lie 165 meV apart. The edge lies 0.174 Å⁻¹ from A, where time reversal makes them meet, and 357 meV lower than the band there. That is more than the splitting, so the edge has been moved by something else, and no linear coefficient describes it. Close to A the band's branches part by 2αk, with α of 0.58 eV Å across [0 0 1] and next to nothing along it, which doesn't count as the edge's."]}, "run_times": {"this_property": ["r²SCAN single point, 2 runs (3 atoms): 5 s (5×5×5 k-mesh) and 7 s (448 k-points) on 4 vCPUs.", "r²SCAN single point with band energies, 5 runs (3 atoms, 243 k-points): from 7 s (bands at 22 k-points) to 13 s (bands at 132 k-points) on 4 vCPUs (AMD EPYC), summing to 44 s.", "r²SCAN+SOC single point with band energies (3 atoms, 144 k-points, with a search for the band edges over many further k-points): 10 s on 16 vCPUs (AMD EPYC).", "Together these used 6.4 vCPU-minutes."]}}